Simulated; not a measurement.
{"title": "Pd dissolved in V₂N", "series": ["Guests in V₂N, between the sites", "Guests in V₂N, on the N site", "Guests in V₂N, on the V site", "Pd in conducting nitrides, between the sites", "Pd in conducting nitrides, on a metal's site", "Pd in conducting nitrides, on a non-metal's site"], "method": "Plane-wave PAW DFT in our DFT code, in a neutral periodic cell of the ideal crystal, of fixed size, at 0 K, with no zero-point energy or spin–orbit coupling. The learned potential PET-MAD-S 1.6 proposed starting structures, and gives none of the values. r²SCAN relaxed them with quicker settings: a 2×2×2 k-mesh, a smearing of 0.2 eV, coarser grids, larger cores for a host's late metals, and plane waves that fade out around 390 eV. r²SCAN's energies are single points at those structures, on a 6×6×6 mesh (interpolated from a coarser one) with that cutoff at 510 eV and a search for lower electronic and magnetic states, and are extrapolated from a smearing of 0.1 eV to none. PBEsol, RPBE and optB86b-vdW gave single points on the coarse mesh, with spin only where r²SCAN has moments and with those structures stretched to each one's own lattice, and take r²SCAN's correction for the mesh.", "definitions": "A solution energy is that of putting one guest atom in the crystal, and is positive where that costs energy. The guest comes from face-centred cubic Pd. A removed host atom goes to a reservoir at either of two limits. Each is where the host meets that pure element (body-centred cubic V; N₂ gas) or, if that comes first, where the other element's vacancies cost nothing. Each method has its own limits, which are named as in r²SCAN. These are outer bounds, which ignore antisites, the host's other compounds and any that the guest would form. A relaxation volume is by how much the defect would swell the crystal at a fixed shape (which the bulk modulus also assumes), from the cell's pressure. The strain energy is roughly what that swelling would take off the solution energy, and hasn't been taken off. A route's highest saddle includes the making of any vacancy, and so is its activation energy in equilibrium, along its easiest direction. Routes and sites that aren't listed aren't compared, and may be lower.", "known_errors": "These solution energies haven't been checked against measurements. Interstitials' barriers in compounds haven't been checked against measurements. In compounds, activation energies were on average 51% off the measured ones, and 9 of 10 were too high. That misses our mark for the values. In tests, a final mesh 1.6 times as dense moved 9 solution energies by 0.03 eV on average (0.9% of their size, and 0.06 eV at most). Cells of twice the size moved 15 solution energies by 0.05 eV on average (1.4% of their size, and 0.19 eV at most). VASP in our DFT code's place moved 9 solution energies by 0.01 eV on average (0.3% of their size, and 0.03 eV at most).", "host": {"name": "V₂N", "structure": "ε-Fe₂N type, a hexagonal metal with half its octahedral holes filled", "space_group": "P-31m (162)", "r²SCAN lattice constants, Å": [4.876, 4.876, 4.515], "r²SCAN bulk modulus, GPa": 287, "supercell": "108 sites, at least 10.75 Å from their images", "formation energy, eV per atom": {"r²SCAN": -1.1, "PBEsol": -1.12, "RPBE": -0.85, "optB86b-vdW": -1.1}, "r²SCAN mean Bader charges, e": {"V": 0.89, "N": -1.79}, "r²SCAN chemical potentials, in eV from the pure elements'": {"V-rich": {"V": 0.0, "N": -3.29}, "N-rich": {"V": -1.64, "N": 0.0}}}, "sites": {"on the V site": {"solution energy, eV": {"against pure V": {"r²SCAN": 3.02, "PBEsol": 2.97, "RPBE": 2.81, "optB86b-vdW": 2.92}, "V-rich": {"r²SCAN": 3.02, "PBEsol": 2.97, "RPBE": 2.81, "optB86b-vdW": 2.92}, "N-rich": {"r²SCAN": 1.37, "PBEsol": 1.29, "RPBE": 1.53, "optB86b-vdW": 1.27}}, "agreement": "r²SCAN, PBEsol, RPBE and optB86b-vdW put its value against pure V from 2.81 to 3.02 eV, a spread of 7% of r²SCAN's value.", "in r²SCAN": {"guest's nearest atoms' distances, Å": {"N": [2.08, 2.21, 2.21], "V": [2.67, 2.67, 2.7]}, "guest's Bader charge, e": -0.41, "guest's Bader volume, Å³": 16.0, "guest's moment, μB": 0.0, "relaxation volume, Å³": 4.0, "those distances in the perfect crystal, Å": {"N": [1.98, 1.98, 1.98]}, "guest's distance from the site, Å": 0.17, "largest move of a host atom, Å": 0.15, "strain energy of the fixed cell, eV": 0.01, "atoms around the guest (x y z from it, Å)": "N -0.90 1.57 1.04; N 1.70 0.08 -1.40; N -0.92 -1.43 -1.40; V 0.77 1.49 2.08; V -1.68 0.07 2.08; V 0.81 -1.41 2.15; V 2.42 -1.31 -0.20; V -0.07 -2.75 -0.20; V 2.37 1.45 -0.15; V -2.44 -1.33 -0.15; V 0.78 -1.34 -2.43; V -0.04 2.90 -0.13; V -2.49 1.48 -0.13; V 0.84 1.44 -2.49; V -1.67 0.00 -2.49; N 1.58 -2.73 0.93"}}, "on the N site": {"solution energy, eV": {"against pure N": {"r²SCAN": 6.98, "PBEsol": 7.2, "RPBE": 6.16, "optB86b-vdW": 6.97}, "V-rich": {"r²SCAN": 3.69, "PBEsol": 3.83, "RPBE": 3.62, "optB86b-vdW": 3.68}, "N-rich": {"r²SCAN": 6.98, "PBEsol": 7.2, "RPBE": 6.16, "optB86b-vdW": 6.97}}, "agreement": "r²SCAN, PBEsol, RPBE and optB86b-vdW put its value against pure N from 6.16 to 7.20 eV, a spread of 15% of r²SCAN's value.", "in r²SCAN": {"guest's nearest atoms' distances, Å": {"V": [2.21, 2.21, 2.21, 2.7, 2.7, 2.7]}, "guest's Bader charge, e": -1.48, "guest's Bader volume, Å³": 18.5, "guest's moment, μB": 0.0, "relaxation volume, Å³": 14.3, "those distances in the perfect crystal, Å": {"V": [1.98, 1.98, 1.98, 1.98, 1.98, 1.98]}, "guest's distance from the site, Å": 1.03, "largest move of a host atom, Å": 0.59, "strain energy of the fixed cell, eV": 0.17, "atoms around the guest (x y z from it, Å)": "V 2.21 0.00 -0.04; V -1.11 1.92 -0.04; V -1.11 -1.92 -0.04; V 0.83 -1.44 -2.13; V 0.83 1.44 -2.13; V -1.66 0.00 -2.13; V 0.83 -1.44 2.35; V 0.83 1.44 2.35; V -1.67 0.00 2.35; N 2.50 -1.44 1.25; N 2.50 1.44 1.25; N 0.00 -2.89 1.25; N 0.00 2.89 1.25; N -2.50 -1.45 1.25; N -2.50 1.45 1.25; V 1.61 -2.79 0.09; V 1.61 2.79 0.09; V -3.22 0.00 0.09; N 0.00 0.00 3.44", "each Wyckoff site's energy over the lowest, with the quicker settings, eV": [["1a", 0.0], ["2d", 0.46]]}}, "added, as an interstitial": {"solution energy, eV": {"r²SCAN": 5.08, "PBEsol": 5.19, "RPBE": 4.92, "optB86b-vdW": 4.97}, "agreement": "r²SCAN, PBEsol, RPBE and optB86b-vdW put it from 4.92 to 5.19 eV, a spread of 5% of r²SCAN's value.", "in r²SCAN": {"form": "The guest lies off the sites, 1.03 Å from the nearest. Empty or shared site: N (1.0 Å from the guest). An atom of N (3.1 Å from the guest) lies off the sites, 1.95 Å from an atom of V.", "guest's nearest atoms' distances, Å": {"V": [2.24, 2.24, 2.24, 2.69, 2.69, 2.69, 2.84, 2.84, 2.84]}, "guest's Bader charge, e": -1.38, "guest's Bader volume, Å³": 18.3, "guest's moment, μB": 0.0, "relaxation volume, Å³": 19.7, "atoms around the guest (x y z from it, Å)": "V -1.30 1.79 -0.33; V -0.90 -2.02 -0.33; V 2.20 0.23 -0.33; V 0.84 1.43 2.12; V -1.66 0.01 2.12; V 0.82 -1.44 2.12; V 0.80 1.41 -2.33; V -1.62 -0.01 -2.33; V 0.82 -1.40 -2.33; N -2.55 1.43 1.09; N 2.51 1.49 1.09; N 0.04 -2.92 1.09; N 0.00 0.00 3.15; N 0.00 2.89 -1.26; N -2.50 -1.44 -1.26; N 2.50 -1.44 -1.26; V 1.63 2.84 -0.11; V -3.28 -0.01 -0.11; V 1.65 -2.83 -0.11; N 0.00 0.00 -3.48", "strain energy of the fixed cell, eV": 0.31}}}, "compared": {"V-rich": {"lowest of these sites": {"r²SCAN": "V site", "PBEsol": "V site", "RPBE": "V site", "optB86b-vdW": "V site"}, "each route's highest saddle over the guest on its lowest site, eV": {"as an interstitial": {"r²SCAN": 3.96, "PBEsol": 3.97, "RPBE": 3.96, "optB86b-vdW": 3.76}, "by V vacancies": {"r²SCAN": 5.05, "PBEsol": 5.37, "RPBE": 4.7, "optB86b-vdW": 5.1}}, "lowest of these routes": {"r²SCAN": "as an interstitial", "PBEsol": "as an interstitial", "RPBE": "as an interstitial", "optB86b-vdW": "as an interstitial"}}, "N-rich": {"lowest of these sites": {"r²SCAN": "V site", "PBEsol": "V site", "RPBE": "V site", "optB86b-vdW": "V site"}, "each route's highest saddle over the guest on its lowest site, eV": {"as an interstitial": {"r²SCAN": 5.6, "PBEsol": 5.66, "RPBE": 5.23, "optB86b-vdW": 5.41}, "by V vacancies": {"r²SCAN": 3.41, "PBEsol": 3.69, "RPBE": 3.43, "optB86b-vdW": 3.45}}, "lowest of these routes": {"r²SCAN": "by V vacancies", "PBEsol": "by V vacancies", "RPBE": "by V vacancies", "optB86b-vdW": "by V vacancies"}}}, "run_times": ["r²SCAN relaxation of the perfect supercell, in our DFT code (108 atoms): 55 s on 16 vCPUs (AMD EPYC).", "r²SCAN single points at the full cutoff, on the fine mesh with a search for lower electronic states, and on the coarse mesh, in our DFT code (108 atoms): 657 s on 16 vCPUs (AMD EPYC).", "single points in PBEsol, RPBE, optB86b-vdW, in our DFT code (108 atoms): 103 s on 8 vCPUs (AMD EPYC).", "relaxations of a reference crystal or molecule in each functional, in our DFT code, 8 runs (1 to 9 atoms): 8 to 49 s each on 8 vCPUs (AMD EPYC, Intel Xeon).", "a search for single sites' forms with the learned potential PET-MAD-S 1.6, which only proposes structures, 2 runs (108 atoms): 75 to 197 s each on 4 vCPUs (AMD EPYC).", "r²SCAN relaxations of one site, in our DFT code, 2 runs (108 atoms): 137 to 226 s each on 8 vCPUs (AMD EPYC 9755).", "r²SCAN single points at the full cutoff, on the fine mesh with a search for lower electronic states, and on the coarse mesh, in our DFT code, 6 runs (108 to 109 atoms): 36 to 64 s each on one H100.", "single points in PBEsol, RPBE, optB86b-vdW, in our DFT code, 3 runs (108 to 109 atoms): 10 to 39 s each on one H100.", "a search for forms and paths with the learned potential PET-MAD-S 1.6, which only proposes structures (109 atoms): 1,113 s on 8 vCPUs (Intel Xeon).", "a stretch of the search for the lowest path, which is many r²SCAN relaxations and elastic bands, in our DFT code (109 atoms): 285 s on one H100."]}